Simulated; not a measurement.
{"formula": "Co2SiO4", "space_group": "Pnma", "property": "effective masses", "method": {"name": "r²SCAN+U without spin–orbit coupling or phonons, as the bare bands' conductivity masses, averaged over each edge's carriers at 300 K", "program": "The DFT code and BoltzTraP2 26.3.1"}, "notes": ["A carrier's mass is the harmonic mean over directions.", "The distance to the next band is the least at one k-point, among the states within 0.1 eV of the edge.", "The moments are held in their order, which a real crystal may have lost at 300 K. Another order, even of nearly the same energy, can halve or double a heavy mass.", "Values are capped at 50 mₑ. A heavier mass is only rough, and the interpolation's noise can make it far too light.", "These masses can depend strongly on the U, and with the same U two codes differed by a quarter in one of our tests. Real carriers in such a crystal may hop as small polarons, which are left out.", "Coordinates of k are in the reciprocal axes of the conventional cell.", "The remaining notes are on the crystal's structure and ground state.", "In our tests on oxides, the gap in r²SCAN with a U missed measured ones by 0.5 eV on average, and was about as often too wide as too narrow.", "r²SCAN+U can choose the wrong magnetic order, or give one to a crystal that really has none."], "caution": "Some of these results are doubtful; see the notes after them.", "values": {"electron_mass_mₑ": 11, "electron_masses_by_direction_mₑ": {"along b": 3.9, "along c": "over 50", "along a": "over 50"}, "electron_density_of_states_mass_mₑ": 13, "effective_density_of_conduction_states_at_300_K_per_cm3": 1.2e+21, "conduction_bottom_at": "zone-boundary point k = (0.5, 0, 0)", "distance_to_the_next_conduction_band_of_its_spin_eV": 0.19, "hole_mass_mₑ": 15, "hole_masses_by_direction_mₑ": {"along b": 10, "along c": 16, "along a": 25}, "hole_density_of_states_mass_mₑ": 11, "effective_density_of_valence_states_at_300_K_per_cm3": 8.9e+20, "valence_top_at": "Γ", "distance_to_the_next_valence_band_of_its_spin_eV": 0.03}, "structure": {"cell": {"a": 10.268, "b": 6.014, "c": 4.798}, "sites": [["Co", "4a", 0, 0, 0], ["Co", "4c", 0.2247, 0.25, 0.4919], ["Si", "4c", 0.4057, 0.25, 0.9271], ["O", "4c", 0.0527, 0.25, 0.715], ["O", "4c", 0.4078, 0.25, 0.2655], ["O", "8d", 0.1634, 0.5334, 0.2807]], "relaxed_in": "r²SCAN+U (U = 2.3 eV on Co)", "starting_structure": "a measured one from the Crystallography Open Database"}, "ground_state": {"method": "r²SCAN+U", "program": "dft", "energy_above_hull_meV_per_atom": 0, "magnetic_order": "antiferromagnetic"}, "notes_on_the_results": {"notes": ["The conduction band comes within 0.02 eV of its bottom at Γ too.", "Electrons, whose edge lies at the zone-boundary point k = (0.5, 0, 0): 3.90 mₑ along b, 330 along c and 450 along a, with a harmonic mean of 11.5. Their band comes within 0.02 eV of that edge at Γ, where the gap counts as direct. Their density-of-states mass, with all bands and valleys, is 13.4 mₑ. At the edge's own wavevector, the next band of its spin lies 0.38 eV higher. Among the states within 0.1 eV of the edge, that vertical distance falls to about 0.19 eV."], "on_the_method": {"known_error": "We have no test on magnets or on bands as narrow as its electrons' and holes', whose masses depend strongly on the functional and the U, and whose real carriers often hop as small polarons."}}, "run_times": {"this_property": ["r²SCAN+U single point with band energies, 6 runs (28 atoms, 120 k-points, spin-polarised): from 84 s (bands at 2 k-points) to 4.8 min (bands at 320 k-points) on 16 vCPUs (AMD EPYC), summing to 19 min.", "BoltzTraP2, band interpolation and Boltzmann transport (28 atoms, 18 bands, 485 irreducible k-points): 9 s on 4 vCPUs (AMD EPYC).", "Together these used 5.2 vCPU-hours."]}}